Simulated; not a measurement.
{"formula": "GaP", "space_group": "F-43m", "property": "the electronic and static permittivities, Born charges and optical vibrations at Γ", "method": {"name": "a repeat of the dielectric response, starting from the crystal as relaxed in r²SCAN", "program": "VASP 6.6.1", "run_in": "r²SCAN", "the_first_calculation_was_run_in": "r²SCAN", "as_run": ["VASP calculated the response to a field from finite fields, and the vibrations at Γ from displacements in r²SCAN, for the crystal as our DFT code relaxed it."], "by_quantity": ["birefringence: r²SCAN, of the electrons alone, at long wavelengths; in size", "refractive index: r²SCAN, of the electrons alone, at long wavelengths"], "the_first_calculation_in_general": "Perturbation theory gives the electronic permittivity and, except in most magnets, the Born charges. Where it can't take the ground state's functional, another stands in. Harmonic vibrations give the ions' part. Against measurements, r²SCAN's electronic permittivity was typically 5% off (HSE06's 2%), at worst 31% high or 66% low, and the top frequency 3%. Across 120 crystals, r²SCAN's static permittivity was typically 4% off below 20, and 21% above. Our DFT code gives the electrons' response and force constants. A repeat uses VASP. Our own scripts take slopes where runs give only forces or Berry phases, impose symmetry and sum rules, find the modes, and apply Gonze and Lee's formulas.", "caveats": ["VASP's response to a field is on a fixed k-mesh, and unlike our DFT code's has no test of its own error."]}, "notes": ["VASP calculated the response to a field from finite fields, and the vibrations at Γ from displacements in r²SCAN, for the crystal as our DFT code relaxed it.", "VASP's response to a field is on a fixed k-mesh, and unlike our DFT code's has no test of its own error. We set its finite fields up to 2.5 times as strong as those from which VASP warns of tunnelling."], "values": {"electronic_permittivity": 9.19, "static_permittivity": 11.2, "refractive_index": 3.032, "birefringence": 0, "lowest_optical_vibration_at_Γ_in_cm⁻¹": 360, "highest_vibration_at_Γ_without_the_longitudinal_shift_in_cm⁻¹": 360, "highest_vibration_at_Γ_with_the_longitudinal_shift_in_cm⁻¹": 398}, "structure": {"cell": {"a": 5.451}, "sites": [["Ga", "4a", 0, 0, 0], ["P", "4c", 0.25, 0.25, 0.25]], "relaxed_in": "r²SCAN", "starting_structure": "a measured one from the Crystallography Open Database"}, "notes_on_the_results": {"notes": ["Electronic permittivity ε∞, with the ions held: 9.19. Well below the gap and above the vibrations, the mean gives a refractive index of 3.032.", "Born charges in e, as means over directions: Ga +2.16, P −2.16.", "Static permittivity, with the ions free and the cell held: 11.2. The ions' part comes from the vibration at 360 cm⁻¹, whose kinetic energy is 69% P and 31% Ga.", "Optical vibrations at Γ, without the longitudinal shift, in cm⁻¹: 360* (×3). Those marked * are infrared-active. With the field that a long polar wave brings, the highest frequency in any direction is 398 cm⁻¹."]}, "run_times": {"this_calculation": ["VASP, r²SCAN finite-field permittivity and Born charges with their ground state (2 atoms, 7×7×7 k-mesh): 30 min on 16 vCPUs (AMD EPYC).", "VASP, r²SCAN forces in one displaced cell for Γ phonons, 2 runs (2 atoms, 7×7×7 k-mesh): 17 to 18 s each on 16 vCPUs (Intel Xeon).", "Together these used 8.2 vCPU-hours."]}}